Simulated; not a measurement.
{"fragment": "AlCl", "formula": "AlCl", "face": "θ-CuAl₂(101)", "about": "Part of a network of reactions for the thermal atomic layer deposition of CuAl2 on itself. The slab was cut from the crystal at rev-vdW-DF2's lattice (a = 6.044, c = 4.870 Å), and is 6.3 Å thick, with its lowest 42% of atoms held and Al and Cu outermost. In rev-vdW-DF2 its surface energy is 20% above that of the lowest face that was tried, (001), at chemical potentials midway between those of the film's equilibria with its two neighbouring solids. In rev-vdW-DF2's tests of this slab with Cl, CO and an adatom, a finer k-mesh than the energies' moved an energy of adsorption by up to 0.03 eV (2.5%), a wider cell (where the site was the same) by 0.01 eV (1.1%), and more held layers by 0.11 eV (10.4%), where the percentages are of those energies' mean size. By rev-vdW-DF2's static energies this ending would take up more Al even at the film's Al-poor limit, so a lone fragment here binds to a face that would probably be partly covered. The film is taken to be this form of the crystal, though it may grow in another, or be amorphous.", "method": "Plane-wave PAW DFT. rev-vdW-DF2 made the structures and vibrations, from starts that learned potentials proposed, and r²SCAN+rVV10, optB88-vdW and RPBE are single points on those structures. optB88-vdW is close kin to rev-vdW-DF2, so their agreement shows little, and RPBE has no dispersion, so it binds large fragments too weakly. A star marks what is adsorbed. Each fragment is alone in its cell on a clean face, where a film that grows is crowded and rough. Energies are electronic, with no zero-point energy unless they say so. The slab is Al48Cu24, with its lowest 30 atoms held, in a cell of 1.41 nm² by 22.5 Å, with a dipole correction. Its k-mesh is 2×2 shifted for structures and 3×3 shifted for energies, which are extrapolated from a Gaussian smearing of 0.2 eV. Each energy had a search for lower electronic states. rev-vdW-DF2's also tested for a magnet, and the other methods have spin only where it found one. Free molecules and solids were relaxed in rev-vdW-DF2 too, in cells and meshes of their own, and each method has one cutoff for them and the slab. Atoms count as bonded within 1.22 times the sum of their covalent radii plus 0.1 Å, and hollows of different stacking aren't told apart. Wavenumbers are with the slab held still, so by the reduced mass the stretch of a bond to one of its atoms is too low, by up to about half where that atom is much the lighter.", "search": "The learned potential PET-MAD relaxed 40 starts, which were made by docking it at random sites. It then tried 16 changes to the lowest. Another learned potential relaxed 48 more starts. DFT relaxed 2 of the proposed structures.", "known_errors": ["Against 9 binding energies of H, O and small molecules on Ru, Rh and Ir, derived from measurements, the mean absolute error was 0.33 eV (29% of the mean size) in rev-vdW-DF2, 0.49 (43%) in r²SCAN+rVV10, 0.33 (29%) in optB88-vdW and 0.29 (25%) in RPBE. In rev-vdW-DF2, all of them were too strong. RPBE's error is mostly that of NH₃ and two alkanes, which it binds too weakly or not at all. In rev-vdW-DF2, 7 differences between them of over 0.2 eV (0.61 on average) were 25% off, and 100% had the right sign. So rev-vdW-DF2 missed our pass mark (0.2 eV and 25%, with differences under 50% off and 85% right in sign). Trends between faces are barely tested. No measured case had a halogen, a precursor or a large ligand, or was on Mo or a compound.", "In all 26 whole reactions that were checked against tabulated enthalpies (of metal halides, carbonyls and RuO₄), all four methods put the way from the gaseous precursor to the film too far uphill, by a mean 1.6 to 1.9 eV a molecule (47% to 57% of the mean size). Their spread doesn't show this error, and how it's shared among the steps is unknown.", "A random 75 early fragments were searched again, about three times as hard and from another seed. In rev-vdW-DF2 that found a state over 0.1 eV lower (3% of a mean formation energy) in 6 of them, by at most 0.8 eV. The larger ones among them had had about 50 to 65 starts on PET-MAD, where later ones have 112."], "first_starts_that_became_something_else_on_PET-MAD": {"Al* + Cl*": 2}, "adsorption_energy_eV": {"reaction": "AlCl(g) → AlCl*", "rev-vdW-DF2": -1.9, "r²SCAN+rVV10": -2.39, "optB88-vdW": -1.8, "RPBE": -1.69, "range": "0.70 eV, 36% of their mean size (0.59 eV without RPBE)", "signs": "agree"}, "formation_energy_eV": {"reaction": "Al(solid) + HCl(g) → AlCl* + 0.5 H2(g)", "rev-vdW-DF2": -1.51, "r²SCAN+rVV10": -1.62, "optB88-vdW": -1.6, "RPBE": -1.35, "range": "0.27 eV, 18% of their mean size (0.11 eV without RPBE)", "signs": "agree"}, "desorption": {"about": "Whole, by detailed balance with an ideal gas, assuming that every collision sticks with no barrier, on 15 sites a nm². It may react sooner. The adsorbate's atoms vibrate harmonically on a rigid slab, with imaginary modes and those under 50 cm⁻¹ raised to that, which understates the entropy of what is loosely bound.", "°C": [200, 300, 400], "rev-vdW-DF2_zero_point_change_on_adsorbing_eV": 0.04, "free_energy_of_adsorption_at_10_Pa_eV": {"rev-vdW-DF2": [-0.75, -0.52, -0.29], "r²SCAN+rVV10": [-1.24, -1.01, -0.78], "optB88-vdW": [-0.64, -0.41, -0.19], "RPBE": [-0.54, -0.31, -0.08]}, "log10_rate_constant_per_s": {"rev-vdW-DF2": [-3.9, -0.6, 1.8], "r²SCAN+rVV10": [-9.2, -4.9, -1.9], "optB88-vdW": [-2.8, 0.3, 2.5], "RPBE": [-1.7, 1.3, 3.3], "range": [7.5, 6.2, 5.2], "range_without_RPBE": [6.4, 5.2, 4.4]}}, "in_rev-vdW-DF2": {"bonded": "Al to 5 Al and 1 Cu", "bonds_to_the_slab_Å": {"Al1–Cu(s)": [2.52], "Al1–Al(s)": [2.74, 2.78, 2.98, 3.02, 3.08]}, "own_bonds_Å": {"Al1–Cl2": 2.14}, "bader_charge_e": 0.19, "bader_charges_e": {"Al1": 1.0, "Cl2": -0.81}, "work_function_eV": {"clean": 4.6, "with_it": 5.0}, "d_band_centre_of_the_bonded_atoms_when_clean_eV": -3.3, "largest_move_of_a_slab_atom_Å": 0.19, "wavenumbers_cm-1": "36 53 113 138 193 482", "structure_Å": "Al1 0.00 0.00 1.07; Cl2 -0.03 -0.01 3.21; Al(s) 0.14 0.32 -1.93; Al(s) -1.84 1.79 -0.63; Al(s) 1.19 -2.09 -0.70; Cu(s) 2.14 0.23 -0.23; Al(s) 0.87 2.40 -0.03; Al(s) -2.08 -1.40 -0.04"}, "run_times": ["a search for a fragment's poses with the learned potential PET-MAD (74 atoms): 111 s on 16 vCPUs (AMD EPYC).", "relaxations with a learned potential, and not DFT (74 atoms): 6 s on one shared H100.", "rev-vdW-DF2 relaxation of a slab, 3 runs (72 to 74 atoms): 53 to 100 s each on 16 vCPUs (Intel Xeon).", "rev-vdW-DF2 single point on a slab, with a search for lower electronic states, 3 runs (72 to 74 atoms): 18 to 276 s each on 16 vCPUs (AMD EPYC, Intel Xeon).", "r²SCAN+rVV10 single point on a slab, with a search for lower electronic states, 2 runs (72 to 74 atoms): 152 to 219 s each on 16 vCPUs (Intel Xeon).", "optB88-vdW single point on a slab, with a search for lower electronic states, 2 runs (72 to 74 atoms): 28 to 31 s each on 16 vCPUs (AMD EPYC).", "RPBE single point on a slab, with a search for lower electronic states, 2 runs (72 to 74 atoms): 21 to 85 s each on 16 vCPUs (AMD EPYC, Intel Xeon).", "rev-vdW-DF2 force constants of an adsorbate by finite differences in the DFT code (74 atoms): 99 s on 16 vCPUs (AMD EPYC)."]}